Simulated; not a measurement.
{"formula": "Rh4B3", "space_group": "R-3m", "property": "orbital make-up of the electronic states", "method": {"name": "r²SCAN, with Löwdin's projections of the states", "program": "our DFT code", "known_error": "In our tests on 61 crystals, our DFT code and VASP agreed within 0.05 eV on a centre and 1 point on a share nine times in ten, but another choice of orbitals often changes a share by 10 to 60% of itself, and typically moves a centre by 0.1 eV, or by 0.3 for an early metal's d and 0.7 for a metal's p."}, "notes": ["Our DFT code projects the states on free atoms' orbitals, made orthogonal by Löwdin's method, and our own script averages over energy, so counts and shares are approximate.", "A shell's centre is the mean energy of the middle 80% of its filled states, over all its element's atoms, and its marks are the means around their 10% and 90% points. Its count includes its share of the bonds, so a formally empty shell has one too.", "Energies are from the Fermi level, and states are counted down to −12 eV, or −17 for B 2p. A shell may have gaps between its marks, so its centre is a mean and needn't be a level. Weight in a distant band can pull a mark far out, and the centre too.", "Densities of states are of both spins, and are converged to about 5%, except beside narrow peaks and in dips. Those at the Fermi level are averaged over about 0.1 eV, so beside a steep edge they take in its tail.", "The rest of the states lies in shells that aren't named, such as most elements' outer s, or in no orbital, as between the atoms. Most metals' empty p shells aren't projected on, so their neighbours' counts and shares take in part of that weight."], "values": {"filled_shells": {"Rh 4d": {"electrons_per_atom": 8.2, "centre_eV": -3.05, "lower_mark_eV": -6.1, "upper_mark_eV": -0.8}, "B 2p": {"electrons_per_atom": 2.3, "centre_eV": -4.64, "lower_mark_eV": -7.4, "upper_mark_eV": -1.8}}, "states_at_the_fermi_level_per_eV_per_atom": 0.43, "mean_states_per_eV_per_atom_in_ranges_from_the_fermi_level": {"−1.5 to 0 eV": 0.92, "−0.3 to 0 eV": 0.4, "0 to 0.3 eV": 0.38, "0 to 1.5 eV": 0.22}, "shares_at_the_fermi_level_percent": {"Rh 4d": 88, "B 2p": 7, "the rest": 4}, "states_at_the_fermi_level_per_eV_per_atom_of_its_element": {"Rh 4d": 0.67, "B 2p": 0.075}}, "structure": {"cell": {"a": 3.326, "c": 23.932}, "sites": [["Rh", "6c", 0, 0, 0.2063], ["Rh", "6c", 0, 0, 0.3762], ["B", "3a", 0, 0, 0], ["B", "6c", 0, 0, 0.094]], "relaxed_in": "r²SCAN", "starting_structure": "a calculated one from the Open Quantum Materials Database"}, "ground_state": {"method": "r²SCAN", "program": "our DFT code", "energy_above_hull_meV_per_atom": 0, "magnetic_order": "none"}, "notes_on_the_results": {"notes": ["Within 1.5 eV of the Fermi level the density of states, per eV and atom and averaged over about 0.1 eV, is highest (1.98) at −1.05 eV. It stays above half of that from −1.38 to −0.83 eV. Within 1.5 eV of the Fermi level it is lowest (0.12) at +0.50 eV."]}, "run_times": {"this_property": ["Our DFT code, r²SCAN single point with density of states (7 atoms, 12×12×12 k-mesh, 23×23×23 k-mesh for the density of states): 24 s on 16 vCPUs (AMD EPYC)."]}}